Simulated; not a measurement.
{"formula": "C14H20N6O8S2Zn", "space_group": "P-1", "property": "relaxed structure and formation energy", "method": {"name": "r²SCAN+rVV10", "program": "dft", "known_error": "On molecular and organic crystals with hydrogen in our tests, none with a Hubbard U, it put 14 formation energies 0.1 eV per atom below their measured enthalpies, and made volumes 5% too small, on average. Its competing phases and elements may have used any of our builds. Put on one zero, their energies agreed within 0.13 meV per atom in nine of ten, but about one magnetic run in fifty ended in another state."}, "notes": ["The hull is built from a list of measured and predicted phases of these elements, in the same method. Most of those were relaxed by a learned potential and then loosely by DFT, which in a few left the potential's cell as it was.", "The formation energy leaves out zero-point energy, which matters with so much hydrogen.", "The cohesive energy is relative to free atoms, and not to free molecules.", "An organic compound can lie far above the hull and still keep, since its bonds change only over high barriers.", "The groups are judged by their atoms' distances, and leave out bonds to metals.", "A label such as C1 counts that element's sites, in the structure's order.", "The formation energy is relative to hcp Zn, graphite, O₂ molecules, N₂ molecules, H₂ molecules and orthorhombic S₈.", "Our list of phases has no other structure of this formula, so none was compared.", "In a crystal of molecules, the gap in r²SCAN+rVV10 was typically 35 to 45% narrower than by G₀W₀ in our tests."], "structure": {"cell": {"a": 6.86, "b": 7.83, "c": 9.516, "alpha": 92.02, "beta": 90.33, "gamma": 104.99}, "sites": [["Zn", "1a", 0, 0, 0], ["C", "2i", 0.0849, 0.3423, 0.8532], ["C", "2i", 0.109, 0.1116, 0.7035], ["C", "2i", 0.1429, 0.4644, 0.7503], ["C", "2i", 0.169, 0.2236, 0.594], ["C", "2i", 0.1872, 0.4046, 0.6175], ["C", "2i", 0.251, 0.5274, 0.5071], ["C", "2i", 0.3363, 0.6159, 0.2983], ["O", "2i", 0.1926, 0.1826, 0.1417], ["O", "2i", 0.2376, 0.8798, 0.9459], ["O", "2i", 0.2776, 0.4656, 0.3761], ["O", "2i", 0.5032, 0.9239, 0.7328], ["N", "2i", 0.0679, 0.1693, 0.8315], ["N", "2i", 0.2889, 0.6992, 0.5138], ["N", "2i", 0.3422, 0.7564, 0.3815], ["H", "2i", 0.0515, 0.3837, 0.9579], ["H", "2i", 0.0923, 0.9704, 0.6903], ["H", "2i", 0.1526, 0.6029, 0.7739], ["H", "2i", 0.2028, 0.1718, 0.4925], ["H", "2i", 0.251, 0.3079, 0.1241], ["H", "2i", 0.2953, 0.8153, 0.0142], ["H", "2i", 0.3029, 0.1431, 0.186], ["H", "2i", 0.34, 0.9157, 0.8729], ["H", "2i", 0.4235, 0.8449, 0.6589], ["H", "2i", 0.4398, 0.9617, 0.3128], ["S", "2i", 0.3919, 0.6001, 0.1278]], "relaxed_in": "r²SCAN+rVV10", "before_relaxation": {"source": "a measured one from the Crystallography Open Database", "space_group": "P-1", "cell": {"a": 7.028, "b": 7.981, "c": 9.69, "alpha": 90.41, "beta": 90.67, "gamma": 105.68}, "sites": [["Zn", "1a", 0, 0, 0], ["C", "2i", 0.0963, 0.3414, 0.848], ["C", "2i", 0.1043, 0.1142, 0.7049], ["C", "2i", 0.1528, 0.4604, 0.7441], ["C", "2i", 0.1629, 0.2241, 0.5952], ["C", "2i", 0.1882, 0.4015, 0.6148], ["C", "2i", 0.2523, 0.5245, 0.5032], ["C", "2i", 0.3321, 0.612, 0.2966], ["O", "2i", 0.1982, 0.1752, 0.135], ["O", "2i", 0.2278, 0.8774, 0.9484], ["O", "2i", 0.2694, 0.4627, 0.3749], ["O", "2i", 0.4929, 0.9218, 0.7332], ["N", "2i", 0.0721, 0.1709, 0.8308], ["N", "2i", 0.2974, 0.6919, 0.5087], ["N", "2i", 0.3477, 0.7494, 0.375], ["H", "2i", 0.0737, 0.3819, 0.9349], ["H", "2i", 0.0863, 0.9955, 0.691], ["H", "2i", 0.1669, 0.5781, 0.7605], ["H", "2i", 0.1852, 0.1803, 0.5095], ["H", "2i", 0.2323, 0.2835, 0.1222], ["H", "2i", 0.2747, 0.818, 0.0039], ["H", "2i", 0.2926, 0.1382, 0.1683], ["H", "2i", 0.3065, 0.9192, 0.8828], ["H", "2i", 0.4327, 0.8518, 0.6695], ["H", "2i", 0.4564, 0.9776, 0.3004], ["S", "2i", 0.3787, 0.5949, 0.1277]]}}, "values": {"formation_energy_eV_per_atom": -0.405, "energy_above_hull_meV_per_atom": 219, "cohesive_energy_eV_per_atom": 4.6, "band_gap_eV": 2.15, "gap_is_direct": false, "least_direct_gap_eV": 2.18, "density_g_per_cm3": 1.78, "volume_Å3_per_atom": 9.67, "magnetic_order": "none", "covalent_groups_of_non_metals_per_formula_unit": {"C7H4N3OS": 2, "H2O": 6}, "dimensions_of_bonding": 0, "is_polar": false, "nearest_neighbours_Å": {"O–H": 0.98, "C–H": 1.08, "C–N": 1.3, "C–O": 1.35, "C–C": 1.38, "C–S": 1.68, "Zn–N": 2.09}, "neighbours": {"Zn": "2 N at 2.09 Å and 4 O (2 at 2.12 and 2 at 2.14 Å) [ZnN₂O₄ octahedron, angles 87 to 93°]", "C1 and C2": "1 H at 1.08 Å, 1 N at 1.34 Å and 1 C at 1.38 Å (N–C–C 123°)", "C3 and C4": "1 H at 1.08 Å and 2 C at 1.38 to 1.40 Å (C–C–C 118 to 119°)", "C5": "3 C (1 at 1.39, 1 at 1.40 and 1 at 1.44 Å)", "C6": "1 N at 1.30 Å, 1 O at 1.35 Å and 1 C at 1.44 Å", "C7": "1 N at 1.32 Å, 1 O at 1.38 Å (N–C–O 109°) and 1 S at 1.68 Å", "O1 and O2": "2 H at 0.98 to 0.99 Å (105 to 106° apart) and 1 Zn at 2.12 to 2.14 Å", "O3": "2 C at 1.35 and 1.38 Å (104° apart)", "O4": "2 H at 0.98 and 1.00 Å (105° apart)", "N1": "2 C at 1.34 Å (118° apart) and 1 Zn at 2.09 Å", "N2 and N3": "1 C at 1.30 to 1.32 Å and 1 N at 1.37 Å (C–N–N 107 to 108°)", "H1, H2, H3 and H4": "1 C at 1.08 Å", "H5": "1 O at 0.98 Å, facing 1 S at 2.24 Å (O–H···S 169°)", "H6": "1 O at 0.98 Å, facing 1 S at 2.27 Å (O–H···S 163°)", "H7 and H8": "1 O at 0.99 Å, facing 1 O at 1.74 Å (O–H···O 166 to 179°)", "H9": "1 O at 0.98 Å, facing 1 N at 1.84 Å (O–H···N 176°)", "H10": "1 O at 1.00 Å, facing 1 N at 1.73 Å (O–H···N 176°)", "S": "1 C at 1.68 Å"}, "lowest_mixture_of_other_formulas": [{"formula": "NH4CH2O2N", "space_group": "Ibam", "share_of_atoms": 0.431, "formation_energy_eV_per_atom": -0.731, "structure_is_from": "the Materials Project"}, {"formula": "(NH4)2SO4", "space_group": "Pna2_1", "share_of_atoms": 0.294, "formation_energy_eV_per_atom": -0.92, "structure_is_from": "the Materials Project"}, {"formula": "C", "share_of_atoms": 0.235}, {"formula": "ZnS", "space_group": "F-43m", "share_of_atoms": 0.039, "formation_energy_eV_per_atom": -0.973, "structure_is_from": "the Materials Project"}], "energy_above_that_mixture_meV_per_atom": 219}, "measured": ["Measured at 298 K: a = 7.028 Å, b = 7.981 Å, c = 9.690 Å, α = 90.41°, β = 90.67° and γ = 105.68° (Xu et al., Acta Crystallographica E, 2005; COD 2207536). The relaxed volume is 5.7% smaller. In the measured cell, the relaxed fractional coordinates put every atom but H within 0.11 Å of its measured place, and every H within 0.28 Å. A measured place of H is often rough, above all where it was found with X-rays, which hardly see H and put it too near the atom that it is bonded to."], "notes_on_the_results": {"notes": ["DFT reaches this structure both by itself and after a learned potential has taken the relaxation's first steps. No distortion of lower symmetry was looked for, except any that an order of spins or orbitals brings, so the crystal may be unstable against one.", "Its volume ends 6% smaller than in the measured structure from which it began. The calculation leaves out thermal and zero-point expansion.", "The strongest bonds, judged by their lengths, form separate ZnC₁₄O₆N₆H₁₆S₂ and H₂O groups, and the shortest contact between those is N–H at 1.73 Å. Between atoms other than H it is O–O at 2.71 Å.", "No moments survive from a start with parallel spins.", "The band gap is indirect, from the zone-boundary point k = (0, 0.5, −0.5) to the zone-boundary point k = (0, 0, 0.5). The least direct gap lies at the zone-boundary point k = (0, 0, 0.5). Here k is in the reciprocal axes of the conventional cell."]}, "run_times": {"relaxation_and_ground_state": ["The learned potential PET-MAD, first guess at the structure, which DFT may not use (51 atoms): 29 s on 4 vCPUs (AMD EPYC).", "r²SCAN+rVV10 single point, 2 runs (51 atoms, 24 k-points, spin-polarised): 14 to 15 s each on 16 vCPUs (AMD EPYC).", "r²SCAN+rVV10 relaxation, 4 runs (51 atoms): from 16 s (12 k-points, 8 steps) to 33 s (24 k-points, 12 steps) on 16 vCPUs (AMD EPYC), summing to 94 s.", "r²SCAN+rVV10 single point with band energies, 2 runs (51 atoms, 24 k-points): 15 s (bands at 45 k-points) and 27 s (bands at 106 k-points) on 16 vCPUs (AMD EPYC).", "Together these used 46 vCPU-minutes."]}}